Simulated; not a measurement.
{"formula": "Ra2GdUO6", "space_group": "Fm-3m", "property": "Bader charges", "method": {"name": "r²SCAN+U (U = 1 eV on uranium), with Bader's analysis of the density", "program": "our DFT code", "known_error": "In our tests on over 100 crystals, our DFT code's and VASP's mean charges of an element differed by 0.01 e in the median, and by about 0.3 e at most, in perchlorates, where our DFT code's match a calculation with all the electrons."}, "notes": ["A Bader charge is not an oxidation state: in a salt it's usually smaller, and in an alloy it also counts how the atoms share the space.", "Our own script averages the atoms' charges, and gives any maximum of the density on a bond between two like atoms of a non-metal or metalloid to those atoms.", "The values leave out spin–orbit coupling.", "The remaining notes are on the crystal's structure and ground state.", "Nearly all the compounds of Ra from which the hull is built are copies of like elements' compounds, so a missing competing phase is likelier than usual.", "The ground state's moments on uranium are the spins alone, without the orbital moments that spin–orbit coupling brings. The real moments on uranium, and their order, may be quite different, or they may vanish.", "In our tests on UO₂, CeO₂ and CeF₃, the gap in r²SCAN+U was about 1 to 3 eV too narrow (against the measured gaps in Chen and Kaltsoyannis, J. Phys. Chem. C 126, 11426, 2022; Lukens et al., Chemical Science, 2023; and Itoh et al., Journal of Luminescence, 2009).", "With spin–orbit coupling a gap in r²SCAN+U is usually too narrow, so it needn't be nearer the real one than the gap without.", "r²SCAN+U can choose the wrong magnetic order, or give one to a crystal that really has none."], "caution": "The crystal's structure or ground state is in some doubt; see the notes after the results.", "values": {"mean_charges_e": {"Ra": 1.62, "Gd": 2.12, "U": 2.76, "O": -1.35}, "mean_basin_volumes_Å3": {"Ra": 27.6, "Gd": 14.0, "U": 14.8, "O": 15.1}}, "structure": {"cell": {"a": 8.876}, "sites": [["Ra", "8c", 0.25, 0.25, 0.25], ["Gd", "4a", 0, 0, 0], ["U", "4b", 0.5, 0.5, 0.5], ["O", "24e", 0.2572, 0, 0]], "relaxed_in": "r²SCAN+U (U = 1 eV on uranium)", "starting_structure": "a guess, made by putting other elements into another crystal's structure, with its cell estimated from like compounds, by learned potentials and a fit to DFT's volumes"}, "ground_state": {"method": "r²SCAN+U", "program": "our DFT code", "energy_above_hull_meV_per_atom": 0, "magnetic_order": "antiferromagnetic", "kind_of_order_is_decided_in_this_method": false}, "notes_on_the_results": {"notes": ["The remaining notes are on the crystal's structure and ground state.", "The magnetic order is undecided, since the lowest states are too close to rank with confidence."]}, "run_times": {"this_property": ["Our DFT code, r²SCAN+U single point with Bader charges (20 atoms, 108 k-points, spin-polarised): 82 s on 16 vCPUs (Intel Xeon)."]}}